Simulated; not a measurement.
{"formula": "C4H7KO6", "space_group": "Cc", "property": "Bader charges", "method": {"name": "r²SCAN+rVV10, with Bader's analysis of the density", "program": "our DFT code", "known_error": "In our tests on over 100 crystals, our DFT code's and VASP's mean charges of an element differed by 0.01 e in the median, and by about 0.3 e at most, in perchlorates, where our DFT code's match a calculation with all the electrons."}, "notes": ["Sites are numbered by element in the order of the structure's list, and are given only where an element's atoms differ by 0.05 e or more.", "A Bader charge is not an oxidation state: in a salt it's usually smaller, and in an alloy it also counts how the atoms share the space.", "Our own script averages the atoms' charges, and gives any maximum of the density on a bond between two like atoms of a non-metal or metalloid to those atoms.", "The remaining notes are on the crystal's structure and ground state.", "The gap in r²SCAN+rVV10 is typically 20 to 30% too narrow, by our tests."], "structure": {"cell": {"a": 10.377, "b": 10.303, "c": 7.541, "beta": 121.08}, "sites": [["K", "4a", 0.0027, 0.0634, 0.0018], ["H", "4a", 0.0326, 0.3095, 0.6596], ["H", "4a", 0.157, 0.4378, 0.6864], ["H", "4a", 0.1744, 0.3237, 0.2513], ["H", "4a", 0.2821, 0.0542, 0.7719], ["H", "4a", 0.3632, 0.2801, 0.7964], ["H", "4a", 0.3126, 0.104, 0.0829], ["H", "4a", 0.4237, 0.121, 0.325], ["C", "4a", 0.1488, 0.3436, 0.7464], ["C", "4a", 0.1865, 0.2313, 0.4896], ["C", "4a", 0.2026, 0.3565, 0.9753], ["C", "4a", 0.247, 0.2445, 0.7201], ["O", "4a", 0.1038, 0.142, 0.3868], ["O", "4a", 0.1055, 0.3313, 0.0279], ["O", "4a", 0.2263, 0.3273, 0.4145], ["O", "4a", 0.2367, 0.127, 0.8086], ["O", "4a", 0.3285, 0.082, 0.2189], ["O", "4a", 0.3352, 0.388, 0.0974]], "relaxed_in": "r²SCAN+rVV10", "starting_structure": "a measured one from the Crystallography Open Database"}, "values": {"mean_charges_e": {"K": 0.89, "H": 0.39, "C": 0.99, "O": -1.26}, "charges_of_unlike_sites_e": {"H1": 0.04, "H2": 0.07, "H3": 0.66, "H4": 0.65, "H5": 0.07, "H6": 0.63, "H7": 0.63, "C1": -0.02, "C2": 1.69, "C3": 1.73, "C4": 0.55, "O1": -1.27, "O2": -1.28, "O3": -1.26, "O4": -1.22, "O5": -1.27, "O6": -1.29}, "mean_basin_volumes_Å3": {"K": 19.1, "H": 3.4, "C": 6.1, "O": 16.7}}, "ground_state": {"method": "r²SCAN+rVV10", "program": "our DFT code", "energy_above_hull_meV_per_atom": 103, "magnetic_order": "none"}, "notes_on_the_results": {"notes": ["The basins leave out 3% of the cell, where the density is under 0.001 electrons per bohr³."]}, "run_times": {"this_property": ["Our DFT code, r²SCAN+rVV10 single point with Bader charges (36 atoms, 100 k-points): 22 s on 16 vCPUs (AMD EPYC)."]}}